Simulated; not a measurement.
{"formula": "GaPSeS3", "space_group": "P1", "property": "point defect", "of": {"defect": "N on S's site", "site": ["S", "1a", 0.3552, 0.8577, 0.2605]}, "method": {"name": "HSE06 supercell at one k-point, with the atoms held where r²SCAN left them after a search in PBEsol, and corrected for its size", "program": "VASP 6.6.1, with our DFT code for the band gap and the permittivities, and pydefect 0.10.1 for the correction", "known_error": "Only two deep acceptors' levels were checked, which were 0.06 and 0.13 eV deeper than measured; it binds localised holes less deeply than our study in r²SCAN, by up to 2 eV in the widest gaps."}, "notes": ["Only the nearest neighbours are listed, so longer bonds may be left out.", "The remaining notes are on the crystal's structure and ground state.", "The gap in r²SCAN is typically 20 to 30% too narrow, by our tests."], "caution": "Some of these results are doubtful; see the notes after them.", "structure": {"cell": {"a": 5.611, "b": 5.718, "c": 5.937, "alpha": 117.49, "beta": 118.06, "gamma": 90.1}, "sites": [["Ga", "1a", 0, 0, 0], ["P", "1a", 0.2567, 0.7616, 0.5057], ["Se", "1a", 0.8854, 0.4092, 0.2509], ["S", "1a", 0.1543, 0.0935, 0.7446], ["S", "1a", 0.3552, 0.8577, 0.2605], ["S", "1a", 0.5937, 0.6569, 0.7444]], "relaxed_in": "r²SCAN", "starting_structure": "a calculated one from the Open Quantum Materials Database"}, "values": {"host_band_gap_eV": 3.14, "stable_charges": [0, -1], "further_charges_may_be_stable": true, "transition_levels": [{"charges": "0/-1", "above_valence_band_eV": 0.72, "below_conduction_band_eV": 2.42}]}, "ground_state": {"method": "r²SCAN", "program": "our DFT code", "energy_above_hull_meV_per_atom": 3, "magnetic_order": "none"}, "notes_on_the_results": {"notes": ["Charges from +3 to −1 were calculated, in a supercell of 48 atoms whose images lie 11.2 Å apart. There, at one mean-value k-point, away from Γ, VASP relaxed 20 defect structures with PBEsol, and then, with r²SCAN, the best at each charge that the defect held. A relaxation stops, often at its first step in the second functional, once it is predicted to gain under 4 meV more in the first or 8 meV in the second, and that gain is counted. One that runs out of steps may have up to 50 meV left. The size correction (after Kumagai and Oba) uses a static permittivity of 7.6 to 9.2 by axis. Of three sites it is on the one that is lowest at a charge of −1, by 0.00 and 0.03 eV in PBEsol. Its other charges were started only there, and on another site its levels may differ.", "VASP then ran HSE06 on four of the defect's structures and on the perfect cell, with the atoms held. Those are the states that were stable in r²SCAN or might become so, and the hybrid hasn't tested any other charge. The valence-band top is the perfect cell's highest level, moved by r²SCAN's step from its k-point to the true top, and the gap of 3.1 eV is HSE06's by our DFT code.", "As the Fermi level rises through the gap, the defect's charge goes from 0 to −1. (0/−1) lies 0.72 eV above the valence-band top and 2.42 eV below the conduction-band bottom. No positive state was found to be stable in the gap (but no starting structure put a second hole into the first one's distortion).", "Counting from the valence-band top, the study from r²SCAN's energies, in the same gap, has (0/−1) at 0.92 eV. That study's energy at a charge of 0 isn't plain r²SCAN's, whose self-interaction tends to spread a carrier. The trapped hole's energy is taken from its orbital, as calculated in the same structure without that carrier.", "At a charge of −1, it has 1 P at 1.56 Å and 1 Ga at 1.85 Å, where S had 1 P at 2.05 Å and 1 Ga at 2.30 Å, and lies 0.4 Å off the site. At a charge of 0, with one unpaired electron and 84% of the atoms' spin on one N and one Se, it has 1 P at 1.59 Å and 1 Ga at 1.89 Å, where S had 1 P at 2.05 Å and 1 Ga at 2.30 Å, and lies 0.6 Å off the site.", "With self-interaction taken out, the study in r²SCAN traps a hole 0.92 eV from the valence-band top, at a charge of 0. Methods can differ by half an eV or more on such a carrier, even on one structure.", "HSE06 often makes so wide a gap too narrow, by a few tenths of an eV or, in the widest, by over 2 eV, so levels may lie further from one edge or both than is given, and one just inside the true gap may be missed."]}, "run_times": {"this_property": ["Our DFT code, r²SCAN single point (6 atoms, 4×4×4 k-mesh): 14 s on 4 vCPUs (Intel Xeon).", "Our DFT code, HSE06 single point with band energies (6 atoms, 4×4×4 k-mesh, bands at 2 k-points): 35 s on 16 vCPUs (AMD EPYC).", "Our DFT code, r²SCAN single point with band energies (6 atoms, 5×5×5 k-mesh, bands at 4 k-points): 23 s on 4 vCPUs (Intel Xeon).", "Our DFT code, r²SCAN DFPT Γ-point phonons, permittivity and Born charges with their ground state (6 atoms, 120 k-points, further k-points of its own for the field's response): 30 s on 16 vCPUs (AMD EPYC).", "pydefect, finite-size charge corrections, 30 runs: 2 to 4 s each on 4 vCPUs (AMD EPYC), summing to 94 s.", "Its runs, timed or not, include those on the perfect crystal, and the semilocal search for the defect's structures."]}}